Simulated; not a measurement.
{"formula": "Ir2FeGa", "space_group": "Fm-3m", "property": "Mössbauer parameters", "of": {"nucleus": "193Ir"}, "method": {"name": "r²SCAN", "program": "dft", "known_error": "In our tests its isomer shifts missed 7 measured ones by 0.12 mm/s on average, of a range of 2.5, but none was in an alloy."}, "notes": ["The parameters are for atoms at rest. They are calculated with harder PAW data than usual. Velocities are for the γ ray of 73 keV.", "The hyperfine field rests on the calculated magnetic order, leaves out its orbital and dipolar parts, which can be as large, and isn't given as a value. It has hardly been tested at this nucleus, and may be several times off.", "The isomer shift is against Ir metal, from the density at the nucleus by a straight line that is fitted to the measured shifts of 7 sites. So few sites make the known error itself unsure, and five of them are complex ions, which we calculated in salts of our own choice.", "The values leave out spin–orbit coupling.", "The remaining notes are on the crystal's structure and ground state.", "r²SCAN can give a metal moments that are too large, or that the real one lacks, and can choose the wrong order."], "structure": {"cell": {"a": 6.027}, "sites": [["Ir", "8c", 0.25, 0.25, 0.25], ["Fe", "4a", 0, 0, 0], ["Ga", "4b", 0.5, 0.5, 0.5]], "relaxed_in": "r²SCAN", "starting_structure": "a calculated one from the Open Quantum Materials Database"}, "values": {"sites": {"Ir": {"isomer_shift_mm_per_s": -0.82, "quadrupole_splitting_mm_per_s": 0, "contact_hyperfine_field_T": null}}}, "ground_state": {"method": "r²SCAN", "program": "dft", "energy_above_hull_meV_per_atom": 0, "magnetic_order": "ferromagnetic"}, "notes_on_the_results": {"notes": ["At Ir the calculation gives a contact hyperfine field of −96.9 T, counted as positive along the crystal's net spin moment.", "By Löwdin's projections, Ir's d orbitals hold 8.15 electrons. These counts move charge from anions to cations, so they compare only between sites with like neighbours, and to about 0.03 electron."]}, "run_times": {"this_property": ["r²SCAN single point with electric field gradients (4 atoms, 26×26×26 k-mesh, spin-polarised, 800 eV cutoff): 84 s on 16 vCPUs (Intel Xeon).", "r²SCAN single point with electric field gradients (4 atoms, 19×19×19 k-mesh, spin-polarised, 800 eV cutoff): 2.0 min on 4 vCPUs (AMD EPYC).", "r²SCAN single point (4 atoms, 16×16×16 k-mesh, spin-polarised): 32 s on 4 vCPUs (AMD EPYC).", "Together these used 33 vCPU-minutes."]}}